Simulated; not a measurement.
{"formula": "LiTaO3", "space_group": "R3c", "property": "a dopant's or impurity's charge states, levels and formation energy", "of": {"defect": "Se on O's site"}, "series": ["Guests on O's site in LiTaO3 (R3c)", "Se on O's site in different crystals"], "results": {"r²SCAN": {"method": {"name": "r²SCAN supercell at one k-point, searched from several starting structures in PBEsol, with more supplied afterwards, corrected for its size, and set against HSE06's band edges, with the energies of the states that are stable or nearly so from a larger supercell of 190 atoms", "program": "VASP 6.6.1 for the supercells and the alignment of the band edges, and our DFT code for the host's permittivities, gap in HSE06 and competing phases, with our own scripts for the search, the relaxations and the size correction", "known_error": "As it's run here, against 16 measured levels of s and p elements on a site (12 in Si or Ge), this method was 0.09 eV off on average, or 7% of the gap (34% at worst), where guessing mid-gap is 31% off. That passed our mark. It gave no value for 2 more. The tests of the method as it's run here weren't blind: the calculation, and our rules for which values count, were refined after results on those cases had been seen, though nothing was fitted to them. Formation energies were checked only for 8 interstitial 3d metals in Si, and were 0.43 eV (16%) from measured ones on average, and mostly too low.", "formation_energies": "They are VASP's, all lowered by 0.17 eV, which is our DFT code's difference from it on single points at a charge of +2, each with its own elements. That is because VASP's PAW files here are lighter."}, "values": {"host_band_gap_in_HSE06_eV": 5.44, "stable_charges": [6, 2, 0], "further_charges_may_be_stable": true, "transition_levels": [{"charges": "+6/+2", "above_valence_band_eV": 2.41, "below_conduction_band_eV": 3.03}, {"charges": "+2/0", "above_valence_band_eV": 2.85, "below_conduction_band_eV": 2.59}], "formation_energy_with_fermi_level_at_valence_band_top_eV": {"+6": -12.59, "+5": -9.76, "+4": -7.53, "+3": -4.72, "+2": -2.94, "+1": -0.01, "0": 2.76}, "formation_energy_with_fermi_level_in_mid_gap_eV": 2.5, "growth_for_these_energies": {"favours_the_defect": "most", "chemical_potentials_from_elements_at_0_K_eV": {"Se": -0.09, "O": -3.31}, "in_equilibrium_with": ["solid LiTaSe₃ from Alexandria"]}}, "bader_charges": {"method": "Bader's partition of r²SCAN's density in our DFT code, on VASP's structures and spins, in units of e. They are usually much smaller than formal charges.", "by_the_cell's_charge": {"+6": {"guest": 2.02, "atom_that_it_replaces": -1.32, "nearest_neighbours": [{"element": "O", "count": 4, "mean_charge": -1.22, "in_the_perfect_crystal": -1.32}]}, "+2": {"guest": -0.06, "atom_that_it_replaces": -1.32, "nearest_neighbours": [{"element": "Li", "count": 1, "mean_charge": 0.88, "in_the_perfect_crystal": 0.91}, {"element": "O", "count": 1, "mean_charge": -1.21, "in_the_perfect_crystal": -1.32}]}, "0": {"guest": -1.02, "atom_that_it_replaces": -1.32, "nearest_neighbours": [{"element": "Li", "count": 2, "mean_charge": 0.89, "in_the_perfect_crystal": 0.91}, {"element": "Ta", "count": 2, "mean_charge": 2.88, "in_the_perfect_crystal": 3.05}]}}}, "second_code": {"method": "Our DFT code repeated the stable states in r²SCAN as single points on VASP's structures and spins, with its own PAW files and its own energies of the elements. It then searched each for a lower electronic state, with the spin free and the atoms held. The structures, the band edges, any change in a larger supercell and any hydrogen-like estimate are taken from the first calculation, so those aren't checked.", "levels_above_valence_band": {"(+6/+2)": {"VASP_eV": 2.41, "dft_eV": 2.43, "difference_as_percent_of_the_gap": 0.4}, "(+2/0)": {"VASP_eV": 2.85, "dft_eV": 2.87, "difference_as_percent_of_the_gap": 0.4}}, "formation_energy_from_the_elements_in_mid_gap": {"VASP_eV": 5.88, "dft_eV": 5.71, "difference_as_percent": -2.9}, "search_by_charge": {"+6": "It found no state more than 0.05 eV lower.", "+2": "It found no state more than 0.05 eV lower.", "0": "It found no state more than 0.05 eV lower."}}, "g0w0": {"method": "Our DFT code ran G₀W₀ from r²SCAN, without spin–orbit coupling, on the host's own cell, with a k-mesh of 3×3×3, and on the defect's closed shells, with the supercell's 80 sites and one k-point. A closed shell's quasiparticle gives the level with the atoms held, and our own code corrects that for the cell's size, taking its charge as a point. VASP's energy of the relaxation that follows is added where an electron leaves, and subtracted where one arrives. A level that takes several electrons at once is the mean of its steps. These levels weren't converged in the cell's size or checked against measurements, and a d or f level can depend strongly on the functional from which G₀W₀ starts.", "host's_gap_eV": 5.8, "levels": {"(+6/+2)": {"r²SCAN's_level_as_percent_of_HSE06's_gap": 44, "G₀W₀'s_level_above_its_valence_band_eV": 2.5, "as_percent_of_its_gap": 43, "steps": [{"from_charge": 6, "to_charge": 5, "G₀W₀'s_level_with_the_atoms_held_eV": 4.78, "change_in_a_larger_supercell_eV": 0.03}, {"from_charge": 4, "to_charge": 5, "G₀W₀'s_level_with_the_atoms_held_eV": 0.52, "r²SCAN's_relaxation_energy_eV": 1.47, "change_in_a_larger_supercell_eV": 0.11}, {"from_charge": 4, "to_charge": 3, "G₀W₀'s_level_with_the_atoms_held_eV": 4.99, "r²SCAN's_relaxation_energy_eV": 1.85, "change_in_a_larger_supercell_eV": -0.02}, {"from_charge": 2, "to_charge": 3, "G₀W₀'s_level_with_the_atoms_held_eV": 0.81, "r²SCAN's_relaxation_energy_eV": 0.93, "change_in_a_larger_supercell_eV": -0.03}]}, "(+2/0)": {"r²SCAN's_level_as_percent_of_HSE06's_gap": 52, "G₀W₀'s_level_above_its_valence_band_eV": 3.06, "as_percent_of_its_gap": 53, "steps": [{"from_charge": 2, "to_charge": 1, "G₀W₀'s_level_with_the_atoms_held_eV": 5.15, "r²SCAN's_relaxation_energy_eV": 1.87, "change_in_a_larger_supercell_eV": -0.05}, {"from_charge": 0, "to_charge": 1, "G₀W₀'s_level_with_the_atoms_held_eV": 1.89, "r²SCAN's_relaxation_energy_eV": 1.04, "change_in_a_larger_supercell_eV": -0.04}]}}}}, "HSE06": {"method": {"name": "HSE06 supercell at one k-point, with the atoms relaxed from where r²SCAN left them after a search in PBEsol, and from the structures that were supplied afterwards, and corrected for its size, with r²SCAN's changes of energy in a larger supercell of 190 atoms", "program": "Our DFT code, after the semilocal runs in VASP 6.6.1, with our own scripts for the search, the relaxations and the size correction", "known_error": "As it's run here, against 18 measured levels of s and p elements on a site (13 in Si or Ge), this method was 0.08 eV off on average, or 9% of the gap (36% at worst), and mostly too high, where guessing mid-gap is 32% off. That passed our mark. The tests of the method as it's run here weren't blind: the calculation, and our rules for which values count, were refined after results on those cases had been seen, though nothing was fitted to them."}, "values": {"host_band_gap_eV": 5.43, "stable_charges": [6, 2, 0], "further_charges_may_be_stable": true, "transition_levels": [{"charges": "+6/+2", "above_valence_band_eV": 2.49, "below_conduction_band_eV": 2.93}, {"charges": "+2/0", "above_valence_band_eV": 2.96, "below_conduction_band_eV": 2.47}]}}, "DD-RSH-CAM": {"method": {"name": "DD-RSH-CAM supercell at one k-point, with the atoms relaxed from where r²SCAN left them after a search in PBEsol, and from the structures that were supplied afterwards, and corrected for its size, with r²SCAN's changes of energy in a larger supercell of 190 atoms", "program": "Our DFT code, after the semilocal runs in VASP 6.6.1, with our own scripts for the search, the relaxations and the size correction", "known_error": "As it's run here, against 16 measured levels of s and p elements on a site (13 in Si or Ge), this method was 0.10 eV off on average, or 10% of the gap (42% at worst), and mostly too high, where guessing mid-gap is 31% off. That passed our mark. It gave no value for 2 more. The tests of the method as it's run here weren't blind: the calculation, and our rules for which values count, were refined after results on those cases had been seen, though nothing was fitted to them."}, "values": {"host_band_gap_eV": 6.54, "stable_charges": [6, 2, 0], "further_charges_may_be_stable": true, "transition_levels": [{"charges": "+6/+2", "above_valence_band_eV": 3.25, "below_conduction_band_eV": 3.3}, {"charges": "+2/0", "above_valence_band_eV": 3.73, "below_conduction_band_eV": 2.81}]}}}, "formation_energy_from_the_elements_in_mid_gap": {"about": "The guest comes from its element at 0 K, and any atom that it replaces returns to its own, so no compound limits their chemical potentials. The Fermi level is in the middle of HSE06's gap, and each method has its own lowest charge there. The elements have r²SCAN's structures and magnetic orders in each method, but for weak moments and moves worth under 0.05 eV, and any change that r²SCAN found in a larger supercell is added in each. Unless it's noted otherwise, the r²SCAN and rev-vdW-DF2 values are VASP's, shifted by our DFT code's difference from it on single points in r²SCAN. The HSE06 value comes from the same code and supercells as its levels, with no dispersion forces. The rev-vdW-DF2 value comes from single points in VASP on r²SCAN's structures and spins, at each charge within 0.5 eV of the lowest in r²SCAN. HSE06's and rev-vdW-DF2's formation energies haven't been checked against measurements.", "r²SCAN": {"program": "VASP, shifted towards our DFT code", "charge": 2, "energy_eV": 5.71}, "HSE06": {"program": "our DFT code", "charge": 2, "energy_eV": 5.35, "by_charge_with_fermi_level_at_valence_band_top_eV": {"+6": -10.05, "+2": -0.08, "0": 5.84}}, "rev-vdW-DF2": {"program": "VASP, shifted towards our DFT code", "charge": 2, "energy_eV": 5.65}, "agreement": {"on_the_sign": "they agree", "spread_eV": 0.36, "spread_as_percent_of_the_mean_size": 6}}, "explaining_quantities": {"about": "These are for the first supercell, and the charges that came out stable, except those whose energy is only an estimate. Each functional relaxes from the last one's structure, and stops once it's predicted to gain under 8 meV more (16 in r²SCAN, after its first step), so distances may be a few hundredths of an Å off its own minimum, or still the last one's. One k-point can split bonds that should be equal, by as much as 6% for a soft centre in a narrow gap, and so a splitting of that size doesn't show a real distortion. A guest's move off its site may be false too. Orbitals are Kohn–Sham ones at the supercell's one k-point, which misses the band edges, and count from that functional's own valence-band top with no correction for the cell's charge, so they aren't transition levels. The nearest atoms needn't all be bonded.", "host_band_edges_on_r²SCAN's_structure_with_the_mean_potentials_aligned": {"r²SCAN": {"valence_band_top_eV": 0.0, "conduction_band_bottom_eV": 4.33}, "HSE06": {"valence_band_top_eV": -0.72, "conduction_band_bottom_eV": 4.71}}, "host_static_permittivity_in_r²SCAN_principal_values": [34.2, 39.5, 39.5], "r²SCAN": {"moments_and_shares": "within VASP's atomic spheres", "nearest_atoms_of_the_replaced_atom_Å": {"Ta": [1.92, 2.06], "Li": [2.03, 2.27]}, "by_charge": {"+6": {"nearest_atoms_Å": {"O": [1.82, 1.92, 2.03, 2.26]}, "guest_off_its_site_Å": 2.18, "largest_move_of_a_host_atom_Å": 3.14, "the_cell's_moment_μB": 0, "highest_filled_orbital": {"eV": 0.02, "percent_on_the_guest": 8}, "lowest_empty_orbital": {"eV": 3.94, "percent_on_the_guest": 19}}, "+2": {"nearest_atoms_Å": {"O": [1.87], "Li": [2.27, 2.58], "Ta": [2.57]}, "guest_off_its_site_Å": 0.73, "largest_move_of_a_host_atom_Å": 0.74, "the_cell's_moment_μB": 0, "highest_filled_orbital": {"eV": 0.99, "percent_on_the_guest": 44}, "lowest_empty_orbital": {"eV": 3.83, "percent_on_the_guest": 25}}, "0": {"nearest_atoms_Å": {"Li": [2.26, 2.51], "Ta": [2.39, 2.43]}, "guest_off_its_site_Å": 0.45, "largest_move_of_a_host_atom_Å": 0.63, "the_cell's_moment_μB": 0, "highest_filled_orbital": {"eV": 1.76, "percent_on_the_guest": 54}, "lowest_empty_orbital": {"eV": 4.46, "percent_on_the_guest": 1}}}}, "HSE06": {"moments_and_shares": "Hirshfeld's and Voronoi's, in our DFT code", "nearest_atoms_of_the_replaced_atom_Å": {"Ta": [1.91, 2.06], "Li": [2.05, 2.28]}, "by_charge": {"+6": {"nearest_atoms_Å": {"O": [1.93, 2.01]}, "guest_off_its_site_Å": 2.24, "largest_move_of_a_host_atom_Å": 3.16, "the_cell's_moment_μB": 0, "highest_filled_orbital": {"eV": 0.2, "percent_on_the_guest": 15}, "lowest_empty_orbital": {"eV": 5.24, "percent_on_the_guest": 12}}, "+2": {"nearest_atoms_Å": {"O": [1.84], "Li": [2.26, 2.59], "Ta": [2.57]}, "guest_off_its_site_Å": 0.77, "largest_move_of_a_host_atom_Å": 0.73, "the_cell's_moment_μB": 0, "highest_filled_orbital": {"eV": 1.22, "percent_on_the_guest": 44}, "lowest_empty_orbital": {"eV": 5.07, "percent_on_the_guest": 22}}, "0": {"nearest_atoms_Å": {"Li": [2.24, 2.5], "Ta": [2.4, 2.46]}, "guest_off_its_site_Å": 0.49, "largest_move_of_a_host_atom_Å": 0.63, "the_cell's_moment_μB": 0, "highest_filled_orbital": {"eV": 2.12, "percent_on_the_guest": 55}, "lowest_empty_orbital": {"eV": 5.61, "percent_on_the_guest": 1}}}}, "DD-RSH-CAM": {"moments_and_shares": "Hirshfeld's and Voronoi's, in our DFT code", "nearest_atoms_of_the_replaced_atom_Å": {"Ta": [1.91, 2.06], "Li": [2.06, 2.28]}, "by_charge": {"+6": {"nearest_atoms_Å": {"O": [1.75, 1.96, 1.96]}, "guest_off_its_site_Å": 2.27, "largest_move_of_a_host_atom_Å": 3.19, "the_cell's_moment_μB": 0, "highest_filled_orbital": {"eV": 0.3, "percent_on_the_guest": 18}, "lowest_empty_orbital": {"eV": 6.41, "percent_on_the_guest": 9}}, "+2": {"nearest_atoms_Å": {"O": [1.82], "Li": [2.27, 2.59], "Ta": [2.57]}, "guest_off_its_site_Å": 0.79, "largest_move_of_a_host_atom_Å": 0.74, "the_cell's_moment_μB": 0, "highest_filled_orbital": {"eV": 1.53, "percent_on_the_guest": 48}, "lowest_empty_orbital": {"eV": 6.26, "percent_on_the_guest": 20}}, "0": {"nearest_atoms_Å": {"Li": [2.26, 2.51], "Ta": [2.41, 2.47], "O": [2.82]}, "guest_off_its_site_Å": 0.5, "largest_move_of_a_host_atom_Å": 0.64, "the_cell's_moment_μB": 0, "highest_filled_orbital": {"eV": 2.49, "percent_on_the_guest": 57}, "lowest_empty_orbital": {"eV": 6.75, "percent_on_the_guest": 1}}}}}, "structure": {"host": {"relaxed_in": "r²SCAN", "relaxed_by": "our DFT code", "cell": {"a": 5.137, "c": 13.801}, "sites": [["Li", "6a", 0, 0, 0], ["Ta", "6a", 0, 0, 0.2171], ["O", "18b", 0.0471, 0.3436, 0.286]], "starting_structure": "a measured one from the Crystallography Open Database"}, "defect_in_r²SCAN": {"supercell_vectors_Å": [[5.137, -8.898, 0.0], [-5.137, -8.898, 0.0], [-5.137, -2.966, -9.201]], "the_16_nearest_atoms_from_the_guest_by_charge_Å": {"+6": [["O", -1.28, 0.19, 1.27], ["O", -0.88, -1.44, -0.68], ["O", -0.87, 1.53, -0.77], ["O", 0.69, -1.29, 1.41], ["O", 1.08, 1.28, 1.51], ["Li", -2.57, -1.44, 0.54], ["Ta", 0.17, 0.05, 3.0], ["Ta", 0.09, -3.06, 0.54], ["Ta", -2.61, 1.7, 0.46], ["O", 1.62, -2.63, -0.75], ["O", -3.1, 0.08, -0.78], ["O", 1.75, 2.57, -0.76], ["Ta", 2.83, 1.69, 0.69], ["O", 1.15, -1.22, -2.99], ["O", -1.57, -0.16, -3.15], ["Ta", 0.18, 3.02, -1.8]], "+2": [["O", -0.36, 1.02, -1.53], ["Li", -1.95, -0.32, 1.13], ["Ta", 1.47, -1.92, -0.87], ["Li", 1.58, 1.35, -1.53], ["Ta", 1.34, 1.51, 1.72], ["O", -0.18, -1.66, -2.21], ["O", 0.33, 2.78, 0.46], ["O", -2.35, 1.57, 0.33], ["O", -0.65, -1.49, 2.48], ["O", 0.32, -2.95, 0.26], ["O", -0.25, 1.23, 2.73], ["O", -2.3, -1.96, 0.31], ["O", 2.26, -0.41, -2.01], ["O", 2.79, 1.54, 0.26], ["Ta", -1.29, 2.88, -0.57], ["Ta", -1.28, -0.34, -3.03]], "0": [["Li", -2.09, -0.2, 0.82], ["Ta", 1.19, -1.81, -1.01], ["Ta", 1.13, 1.51, 1.54], ["Li", 1.16, 1.36, -1.76], ["O", -0.43, -1.51, -2.39], ["O", 0.15, 2.85, 0.19], ["O", -0.85, 1.51, -2.3], ["O", -0.47, 1.31, 2.56], ["O", -0.89, -1.52, 2.38], ["O", 0.1, -3.01, 0.02], ["O", -2.56, 1.64, 0.09], ["O", 2.05, -0.35, -2.26], ["O", 2.64, 1.58, 0.11], ["O", -2.46, -1.87, 0.06], ["O", 2.09, 0.12, 2.4], ["O", 2.75, -1.77, 0.06]]}}}, "notes": {"on all the methods": ["Charges from +6 to −2 were calculated, in a supercell of 80 atoms whose images lie 10.3 Å apart. There, at one mean-value k-point, away from Γ, VASP relaxed 114 defect structures with PBEsol, and then, with r²SCAN, the best at each charge that the defect held. A relaxation stops, often at its first step in the second functional, once it is predicted to gain under 4 meV more in the first or 8 meV in the second (16 after its first step), and that gain is counted. One that runs out of steps may have up to 50 meV left. The size correction (after Kumagai and Oba) uses a static permittivity of 34 to 39 by axis. Of the structures in PBEsol, 32 began from random distortions, at charges of +4, +2, +1 and 0. Where PBEsol left other forms near the best there, the lowest few were relaxed in r²SCAN too. Last, ten in PBEsol began from the best structure of a nearby charge. That stage found no clearly lower state that is counted. Since the first supercell's size can decide between close structures, one more of them, at a charge of +4, was relaxed in r²SCAN in a larger one too. No clearly lower state came of that. After all that, two more structures were supplied, since earlier runs suggested a lower state or a further stable charge. At +6 there was one that this study's own search had found and set aside, since atoms that it pushes outwards end in the far half of the first supercell. At +5 there was one that we had relaxed in PBEsol from a form that this study's own search had set aside. Each was relaxed in r²SCAN in the first supercell and, if it was sound there, in the larger one, which decides. At +6 and +5 it gave the only state that the defect holds by itself in r²SCAN. A form that had been set aside was also relaxed in PBEsol at any nearby charges that the defect held, and was supplied there only if it then seemed likely to win. At +6 one Li that has left its site ends 5.0 Å from the defect's centre in the first supercell. Such a form may be two defects that would part further in a crystal, and the size correction takes its charge as one point, so its energy is less sure than usual.", "At a charge of +6 it has moved so far that it is really an interstitial beside a vacancy.", "An electron that might trap itself beside it wasn't sought.", "Only the nearest neighbours are listed, so longer bonds may be left out.", "Every value leaves out spin–orbit coupling, which in r²SCAN narrows the host's gap by 0.12 eV (3%).", "The host was relaxed with its symmetry kept. On a coarser k-mesh that both codes took, VASP's gap with the supercell's PAW files differs from our DFT code's in HSE06 by −0.098 eV (−1.8%), and in DD-RSH-CAM by −0.198 eV (−3.0%). The conduction-band bottom is set by our DFT code's gap, so depths below it from VASP's cells would change by as much against VASP's own.", "DD-RSH-CAM's share of exact exchange comes from the electronic permittivity in r²SCAN, and wasn't made self-consistent. Fitted to the screening in the random-phase approximation on r²SCAN's bands, its inverse range is 1.42 Å⁻¹.", "The search can still miss a lower structure. In 91 settled defects of a random sample, twelve further random starting structures at each charge that they held lowered the least energy at some Fermi level by over 0.1 eV in 11, in r²SCAN's first supercell. The median of those falls was 0.4 eV (17% of the gap), and the largest 1.9 eV. Counting unstable charges too, 27 of 424 states fell by over 0.1 eV. This record's values include no such further random structures.", "To scale any error here, 0.1 eV is 1.8% of this crystal's gap in HSE06. The tests and other runs of ours that the methods' notes cite mostly used earlier builds of the programs."], "on r²SCAN": ["Aligned by the mean electrostatic potential, HSE06's valence-band top lies 0.72 eV below r²SCAN's, and its conduction-band bottom 0.38 eV above r²SCAN's, whose gap is 4.33 eV with the supercell's settings. Unless it is said below, a deep level stays put while those edges move, so its depth changes by that edge's shift.", "With r²SCAN, VASP also relaxed the states that are stable or nearly so in a larger supercell, of 190 atoms whose images lie 13.7 Å apart, and corrected them likewise. That changed their energies by −0.11 eV at +6, −0.08 eV at +5, +0.03 eV at +4, +0.01 eV at +3, −0.02 eV at +2, −0.07 eV at +1 and −0.11 eV at 0. The results include those changes, while the structures and the relaxation that follows a capture are the first cell's. Any other charge takes the change of the nearest one that was repeated. Counting from the valence-band top, the first cell alone gave (+6/+2) at 2.39 eV; (+2/0) at 2.90 eV.", "The level (+6/+2) takes more than one electron at once (negative U), and there the charge +5 lies 0.42 eV higher, +4 lies 0.24 eV higher and +3 lies 0.63 eV higher. The level (+2/0) takes more than one electron at once, but there the charge +1 lies 0.08 eV higher, so near that a negative U isn't shown.", "At a charge of 0, it has 2 Li at 2.26 to 2.51 Å and 2 Ta at 2.39 to 2.43 Å, where O had 2 Ta at 1.91 to 2.07 Å and 2 Li at 2.04 to 2.28 Å, and lies 0.5 Å off the site. At a charge of +2, it has 1 O at 1.87 Å and 1 Li at 2.27 Å, where O had 2 Ta at 1.91 to 2.07 Å and 2 Li at 2.04 to 2.28 Å (of which 1 Li is now 2.58 Å away and 2 Ta are now 2.57 to 2.65 Å away), and lies 0.7 Å off the site, and one Li atom has moved 0.7 Å away from the defect's site.", "Of that relaxation, 0.39 eV is the correction for the cell's size, mostly for the ions' polarisation beyond it. The motion and its forces are only those within the cell. By the forces that set off that motion, the phonons' mean energy is 55 meV, and so the Huang–Rhys factor is 19. That makes the band 0.57 eV wide at half its height in the cold, and 0.64 eV at 300 K. The two states' parabolas cross 0.71 eV up, which is the classical barrier to capture without light. Any error in HSE06's gap passes into these energies. That isn't among the levels above, since the state at a charge of +1 misses being stable by 0.08 eV where it comes nearest. In that state, with one unpaired electron and 62% of the atoms' spin on one Se, it has 2 Li at 2.27 to 2.69 Å, 2 Ta at 2.52 Å and 2 O at 2.75 Å, where O had 2 Ta at 1.91 to 2.07 Å and 2 Li at 2.04 to 2.28 Å, and lies 0.5 Å off the site, and one Li atom has moved 0.8 Å away from the defect's site. Stiff modes rule the phonons' mean energy, so the Huang–Rhys factor is a lower bound. The hole is taken from its band's edge, though by this method it first traps itself in this crystal, by 0.79 eV, which would lower the zero-phonon line by as much. In our tests of an earlier version of this method in GaN, emission peaks were 0.15 to 0.9 eV too low, or 4 to 26% of its gap.", "At a charge of +6 the correction for the cell's size is 2.7 eV. It takes the charge as a point, and hasn't been tested here at so high a charge, so what rests on that state is less sure than usual. The study stops at a charge of +6, though the defect may have more electrons to lose. So a level may be missing, and the formation energy too high where the Fermi level is low.", "O₂ is taken as no richer than at 1000 K and 1 bar, and all else is at 0 K. With the Fermi level less than 2.10 eV above the valence-band top its energy is below zero, so it would form until it had pushed the Fermi level back.", "The size correction reaches 2.7 eV in the first supercell, so the energy at a charge of +6 and +5 is less sure. In such a compound of Ta, HSE06's gap may be too wide as well as too narrow, and the levels' depths err with it. The edges' error also passes into the formation energies of charged states, and of those with a shallow or localised carrier.", "The chemical potentials rest on energies at 0 K in r²SCAN, by our DFT code, of the elements, the host and any competing phases, each relaxed within its symmetry and searched for lower magnetic states in small cells. Those phases were picked from lists of known and predicted crystals by earlier calculations and learned potentials' estimates, so one may have been missed. Unmeasured cells that seem to be only the host with a little of the guest weren't counted.", "The formation energy depends only on the difference between the two chemical potentials, and other pairs may give the same.", "The potentials depend on a compound of which our lists have no measured structure. If it isn't really so stable, the defect would usually cost less."], "on HSE06": ["Our DFT code then relaxed the perfect cell and seven of the defect's structures in HSE06, on the same lattice. The perfect cell's atoms moved by up to 0.02 Å, which gained 0.08 eV, and the defect's structures were given the same moves beforehand. The valence-band top and the gap of 5.43 eV are HSE06's by our DFT code for the crystal's own cell, whose atoms were relaxed likewise, but on a k-mesh and with its symmetry kept. That narrowed the gap by 0.01 eV.", "At each structure's end our DFT code searched for a lower electronic state, with the net spin free. The atoms were held in that search, so it can miss a state that is lower only once they have moved. For the states that count it found none more than 0.03 eV lower.", "Last, this hybrid relaxed the defect straight from each supplied structure. At +6 and +5 that gave the state that counts, whose gain on relaxing is from there.", "With r²SCAN, VASP also relaxed the states that are stable or nearly so in a larger supercell, of 190 atoms whose images lie 13.7 Å apart, and corrected them likewise. That changed their energies by −0.11 eV at +6, −0.08 eV at +5, +0.03 eV at +4, +0.01 eV at +3, −0.02 eV at +2, −0.07 eV at +1 and −0.11 eV at 0. HSE06 wasn't run in that cell, and its energies at those charges are given the same changes. Any other charge takes the change of the nearest one that was repeated.", "As the Fermi level rises through the gap, the defect's charge goes from +6 to +2, then 0. (+6/+2) lies 2.49 eV above the valence-band top and 2.93 eV below the conduction-band bottom. It takes more than one electron at once (negative U), and there the charge +5 lies 0.63 eV higher, +4 lies 0.22 eV higher and +3 lies 0.71 eV higher. (+2/0) lies 2.96 eV above the valence-band top and 2.47 eV below the conduction-band bottom. It takes more than one electron at once (negative U), and there the charge +1 lies 0.19 eV higher. No negative state was found to be stable in the gap.", "Counting from the valence-band top, the study from r²SCAN's energies, in HSE06's gap of 5.44 eV on r²SCAN's structure, has (+6/+2) at 2.41 eV; (+2/0) at 2.85 eV.", "At a charge of 0, it has 2 Li at 2.24 to 2.50 Å and 2 Ta at 2.40 to 2.46 Å, where O had 2 Ta at 1.90 to 2.07 Å and 2 Li at 2.05 to 2.28 Å, and lies 0.5 Å off the site. At a charge of +2, it has 1 O at 1.84 Å, where O had 2 Ta at 1.90 to 2.07 Å and 2 Li at 2.05 to 2.28 Å (of which 2 Li are now 2.26 to 2.59 Å away and 2 Ta are now 2.57 to 2.67 Å away), and lies 0.8 Å off the site, and one Li atom has moved 0.7 Å away from the defect's site.", "At a charge of +4 it can rearrange, but the best such structure that was found misses being stable by 0.22 eV where it comes nearest: it has 2 O at 1.79 to 1.84 Å and 1 Li at 2.27 Å, where O had 2 Ta at 1.90 to 2.07 Å and 2 Li at 2.05 to 2.28 Å (of which 1 Li is now 3.67 Å away and 2 Ta are now 2.78 Å away), and lies 1.6 Å off the site, and one Li atom has moved 1.6 Å away from the defect's site.", "The defect's own relaxation in HSE06 gained 0.16 eV at +6, 0.21 eV at +5, 0.04 eV at +4, 0.04 eV at +3, 0.04 eV at +2, 0.03 eV at +1 and 0.03 eV at 0.", "The following capture's numbers are only for information, and aren't settled, since one of its two states isn't counted as stable. The atoms then move, by 2.5 amu^½ Å in mass-weighted distance, and give 1.08 eV to phonons, so the emission peaks at 1.70 eV. Of that relaxation, 0.39 eV is the correction for the cell's size, mostly for the ions' polarisation beyond it. The motion and its forces are only those within the cell. By the forces that set off that motion, the phonons' mean energy is 57 meV, and so the Huang–Rhys factor is 19. That makes the band 0.58 eV wide at half its height in the cold, and 0.65 eV at 300 K. The two states' parabolas cross 0.67 eV up, which is the classical barrier to capture without light. Any error in HSE06's gap passes into these energies. That isn't among the levels above, since the state at a charge of +1 misses being stable by 0.19 eV where it comes nearest. In that state, with one unpaired electron and 63% of the atoms' spin on one Se, it has 2 Li at 2.26 to 2.70 Å, 2 Ta at 2.51 to 2.54 Å and 1 O at 2.74 Å, where O had 2 Ta at 1.90 to 2.07 Å and 2 Li at 2.05 to 2.28 Å, and lies 0.6 Å off the site, and one Li atom has moved 0.8 Å away from the defect's site.", "At a charge of +6 the correction for the cell's size is 1.4 eV. It takes the charge as a point, and hasn't been tested here at so high a charge, so what rests on that state is less sure than usual. The study stops at a charge of +6, though the defect may have more electrons to lose. So a level may be missing where the Fermi level is low.", "In such a compound of Ta, HSE06's gap may be too wide as well as too narrow, and the levels' depths err with it."], "on DD-RSH-CAM": ["Our DFT code then relaxed the perfect cell and seven of the defect's structures in DD-RSH-CAM, on the same lattice. The perfect cell's atoms moved by up to 0.04 Å, which gained 0.30 eV, and the defect's structures were given the same moves beforehand. The valence-band top and the gap of 6.54 eV are DD-RSH-CAM's by our DFT code for the crystal's own cell, whose atoms were relaxed likewise, but on a k-mesh and with its symmetry kept. That narrowed the gap by 0.01 eV. DD-RSH-CAM's share of exact exchange falls from 100% at short range to 22% at long range, which is the inverse of the crystal's electronic permittivity, and is half way between at 0.3 Å. Where a band edge is made of d levels whose shell isn't full, DD-RSH-CAM's gap can be far too wide: by 1 to 3 eV in the monoxides from MnO to NiO (Liu et al., 2020, J. Phys.: Condens. Matter 32, 015502). In our tests it is 0.7 eV too wide in TiO₂, whose shell is empty, and in LiCoO₂, whose cobalt has no moment, it is 6.5 eV where HSE06 gives 4.2.", "At each structure's end our DFT code searched for a lower electronic state, with the net spin free. The atoms were held in that search, so it can miss a state that is lower only once they have moved. For the states that count it found none more than 0.03 eV lower.", "Last, this hybrid relaxed the defect straight from each supplied structure. At +6 and +5 that gave the state that counts, whose gain on relaxing is from there.", "With r²SCAN, VASP also relaxed the states that are stable or nearly so in a larger supercell, of 190 atoms whose images lie 13.7 Å apart, and corrected them likewise. That changed their energies by −0.11 eV at +6, −0.08 eV at +5, +0.03 eV at +4, +0.01 eV at +3, −0.02 eV at +2, −0.07 eV at +1 and −0.11 eV at 0. DD-RSH-CAM wasn't run in that cell, and its energies at those charges are given the same changes. Any other charge takes the change of the nearest one that was repeated.", "As the Fermi level rises through the gap, the defect's charge goes from +6 to +2, then 0. (+6/+2) lies 3.25 eV above the valence-band top and 3.30 eV below the conduction-band bottom. It takes more than one electron at once (negative U), and there the charge +5 lies 0.71 eV higher, +4 lies 0.12 eV higher and +3 lies 0.70 eV higher. (+2/0) lies 3.73 eV above the valence-band top and 2.81 eV below the conduction-band bottom. It takes more than one electron at once (negative U), and there the charge +1 lies 0.22 eV higher. No negative state was found to be stable in the gap.", "Counting from the valence-band top, the study from r²SCAN's energies, in HSE06's gap of 5.4 eV, has (+6/+2) at 2.41 eV; (+2/0) at 2.85 eV. That puts (+6/+2) 3.03 eV and (+2/0) 2.59 eV below HSE06's conduction-band bottom.", "At a charge of 0, it has 2 Li at 2.26 to 2.51 Å and 2 Ta at 2.41 to 2.47 Å, where O had 2 Ta at 1.90 to 2.06 Å and 2 Li at 2.06 to 2.29 Å, and lies 0.5 Å off the site. At a charge of +2, it has 1 O at 1.82 Å, where O had 2 Ta at 1.90 to 2.06 Å and 2 Li at 2.06 to 2.29 Å (of which 2 Li are now 2.27 to 2.59 Å away and 2 Ta are now 2.57 to 2.69 Å away), and lies 0.8 Å off the site, and one Li atom has moved 0.7 Å away from the defect's site.", "At a charge of +4 it can rearrange, but the best such structure that was found misses being stable by 0.12 eV where it comes nearest: it has 2 O at 1.77 Å and 1 Li at 2.27 Å, where O had 2 Ta at 1.90 to 2.06 Å and 2 Li at 2.06 to 2.29 Å (of which 1 Li is now 3.75 Å away and 2 Ta are now 2.75 to 2.83 Å away), and lies 1.6 Å off the site, and one Li atom has moved 1.5 Å away from the defect's site.", "The defect's own relaxation in DD-RSH-CAM gained 0.38 eV at +6, 0.41 eV at +5, 0.14 eV at +4, 0.11 eV at +3, 0.11 eV at +2, 0.06 eV at +1 and 0.07 eV at 0.", "The following capture's numbers are only for information, and aren't settled, since one of its two states isn't counted as stable. At a charge of 0 the defect can capture a hole from the valence-band top, which frees 3.51 eV. The atoms then move, by 2.6 amu^½ Å in mass-weighted distance, and give 1.10 eV to phonons, so the emission peaks at 2.41 eV. Of that relaxation, 0.40 eV is the correction for the cell's size, mostly for the ions' polarisation beyond it. The motion and its forces are only those within the cell. By the forces that set off that motion, the phonons' mean energy is 59 meV, and so the Huang–Rhys factor is 19. That makes the band 0.60 eV wide at half its height in the cold, and 0.67 eV at 300 K. The two states' parabolas cross 1.3 eV up, which is the classical barrier to capture without light. Any error in DD-RSH-CAM's gap passes into these energies. This capture is at the level (+1/0), 3.51 eV above the valence-band top and 3.03 eV below the conduction-band bottom. That isn't among the levels above, since the state at a charge of +1 misses being stable by 0.22 eV where it comes nearest. In that state, with one unpaired electron and 66% of the atoms' spin on one Se, it has 2 Li at 2.27 to 2.72 Å, 2 Ta at 2.51 to 2.56 Å and 1 O at 2.74 Å, where O had 2 Ta at 1.90 to 2.06 Å and 2 Li at 2.06 to 2.29 Å, and lies 0.6 Å off the site, and one Li atom has moved 0.8 Å away from the defect's site.", "At a charge of +6 the correction for the cell's size is 1.5 eV. It takes the charge as a point, and hasn't been tested here at so high a charge, so what rests on that state is less sure than usual. The study stops at a charge of +6, though the defect may have more electrons to lose. So a level may be missing where the Fermi level is low."]}, "run_times": ["HSE06 single point, with a search for lower states, in our DFT code, 2 runs (80 atoms): 482 to 1,147 s each on 8 vCPUs (AMD EPYC, Intel Xeon).", "HSE06 relaxation, with a search for lower states, in our DFT code, 8 runs (80 atoms): 239 to 2,719 s each on 8 vCPUs (AMD EPYC, Intel Xeon).", "HSE06 band edges of the host in our DFT code (10 atoms): 16 s on 16 vCPUs (AMD EPYC).", "HSE06 relaxation of the host's own cell in our DFT code (10 atoms): 72 s on 8 vCPUs (Intel Xeon).", "HSE06 band edges of the host in our DFT code (10 atoms): 183 s on 8 vCPUs (Intel Xeon).", "DD-RSH-CAM single point, with a search for lower states, in our DFT code, 2 runs (80 atoms): 613 to 945 s each on 8 vCPUs (AMD EPYC, Intel Xeon).", "DD-RSH-CAM relaxation, with a search for lower states, in our DFT code, 8 runs (80 atoms): 610 to 3,158 s each on 8 vCPUs (AMD EPYC, Intel Xeon).", "DD-RSH-CAM band edges of the host in our DFT code (10 atoms): 32 s on 16 vCPUs (AMD EPYC).", "DD-RSH-CAM relaxation of the host's own cell in our DFT code (10 atoms): 115 s on 8 vCPUs (AMD EPYC).", "DD-RSH-CAM band edges of the host in our DFT code (10 atoms): 120 s on 8 vCPUs (AMD EPYC).", "HSE06 single point of a reference in our DFT code, 2 runs (2 to 3 atoms): 10 to 26 s each on 8 vCPUs (AMD EPYC).", "r²SCAN single point, with a search for lower states, in our DFT code, 4 runs (80 atoms): 44 to 217 s each on 8 vCPUs (AMD EPYC, Intel Xeon).", "r²SCAN single point of a reference in our DFT code, 2 runs (2 to 3 atoms): 4 to 9 s each on 8 vCPUs (AMD EPYC).", "G₀W₀ of the host in our DFT code (10 atoms): 7 s on 16 vCPUs (AMD EPYC).", "G₀W₀ of a doped supercell in our DFT code, 4 runs (80 atoms): 51 to 66 s each on 16 vCPUs (AMD EPYC, Intel Xeon)."]}